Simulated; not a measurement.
{"formula": "Pt7GaGe2", "space_group": "I4/mmm", "property": "plasma frequency and Fermi velocity", "method": {"name": "r²SCAN", "program": "The DFT code and BoltzTraP2 26.3.1", "known_error": "In our tests on 28 metals, its plasma frequencies missed the measured ones by 13% in the median and were mostly too high, most of all in the magnets Fe and FeSn, at 1.7 and 2.6 times the measured."}, "notes": ["BoltzTraP2 interpolated the bands from 302 irreducible k-points. The sums over the Fermi surface are at 300 K, without spin–orbit coupling. The plasma frequency is Drude's, unscreened. All electrons are taken to have one mean free path λ, which isn't calculated. Correlations that make electrons heavier are left out."], "structure": {"cell": {"a": 3.995, "c": 19.944}, "sites": [["Pt", "2a", 0, 0, 0], ["Pt", "4d", 0, 0.5, 0.25], ["Pt", "8g", 0, 0.5, 0.0966], ["Ga", "2b", 0, 0, 0.5], ["Ge", "4e", 0, 0, 0.1725]], "relaxed_in": "r²SCAN", "starting_structure": "a calculated one from the Alexandria database"}, "values": {"plasma_frequency_eV": 4.06, "rms_fermi_velocity_1e5_m_per_s": 5.0, "resistivity_times_mean_free_path_1e-16_ohm_m2": 16.3, "lowest_plasma_frequency_eV": 3.91, "highest_plasma_frequency_eV": 4.33, "resistivity_times_mean_free_path_along_best_axis_1e-16_ohm_m2": 13.6, "resistivity_times_mean_free_path_along_worst_axis_1e-16_ohm_m2": 18.1}, "ground_state": {"method": "r²SCAN", "program": "dft", "energy_above_hull_meV_per_atom": 28, "magnetic_order": "none"}, "notes_on_the_results": {"notes": ["The plasma frequency is 3.91 eV in the ab plane and 4.33 along c, with a root mean square of 4.06. On their own k-mesh, these sums have 0.40 states per eV and atom at the Fermi level.", "The resistivity times λ is 18.1 × 10⁻¹⁶ Ω m² in the ab plane and 13.6 along c, with a harmonic mean of 16.3."]}, "run_times": {"this_property": ["r²SCAN single point with band energies (10 atoms, 288 k-points, bands at 60 k-points): 16 s on 4 vCPUs (AMD EPYC).", "r²SCAN single point with band energies, 4 runs (10 atoms, 288 k-points): from 9 s (bands at 157 k-points) to 19 s (bands at 320 k-points) on 16 vCPUs (AMD EPYC), summing to 59 s.", "BoltzTraP2, band interpolation and Boltzmann transport, 3 runs (10 atoms, 8 bands): from 8 s (60 irreducible k-points) to 9 s (302 irreducible k-points) on 4 vCPUs (AMD EPYC), summing to 25 s.", "Together these used 18 vCPU-minutes."]}}